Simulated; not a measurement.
{"formula": "CsGdHgSe3", "space_group": "Cmcm", "property": "band gap", "method": {"name": "HSE06, without phonons or spin–orbit coupling, but for the values that name the coupling", "program": "dft", "known_error": "In our tests on 150 semiconductors to which it gave 1 to 4 eV, HSE06 missed the measured gap by 0.3 eV on average, and was up to about 1 eV too narrow in ionic ones."}, "notes": ["Whether the gap is direct is judged in the zone of the magnetic cell, which is twice as large as the crystal's primitive cell and folds its bands.", "That is with the moments along c, and is only an estimate, since a magnet's band edges may be other states in the two methods.", "The remaining notes are on the crystal's structure and ground state.", "r²SCAN+rVV10 can choose the wrong magnetic order, or give one to a crystal that really has none."], "values": {"band_gap_eV": 2.35, "gap_type": "direct", "least_direct_gap_eV": 2.35, "band_gap_with_spin_orbit_eV": 2.25}, "measured": ["Measured: band gap 2.53 eV (orthorhombic, single crystal, (001) face).", "Measured: band gap 2.54 eV (orthorhombic, single crystal, (010) face)."], "structure": {"cell": {"a": 4.27, "b": 15.812, "c": 11.096}, "sites": [["Cs", "4c", 0, 0.2564, 0.25], ["Gd", "4a", 0, 0, 0], ["Hg", "4c", 0, 0.5479, 0.25], ["Se", "4c", 0, 0.9395, 0.25], ["Se", "8f", 0, 0.3768, 0.5421]], "relaxed_in": "r²SCAN+rVV10", "starting_structure": "a measured one from the Crystallography Open Database"}, "ground_state": {"method": "r²SCAN+rVV10", "program": "dft", "energy_above_hull_meV_per_atom": 0, "band_gap_eV": 1.85, "band_gap_with_spin_orbit_eV": 1.75, "magnetic_order": "antiferromagnetic"}, "notes_on_the_results": {"notes": ["The gap with spin–orbit coupling is HSE06's, less the 0.10 eV that the coupling takes from the gap in r²SCAN+rVV10 on this structure."]}, "run_times": {"this_property": ["HSE06 single point with band energies (24 atoms, 12 k-points, bands at 6 k-points, spin-polarised): 2.0 min on 32 vCPUs (Intel Xeon)."]}}